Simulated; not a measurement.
{"formula": "Hf3C2S", "space_group": "P6_3/mmc", "property": "Bader charges", "method": {"name": "r²SCAN, with Bader's analysis of the density", "program": "our DFT code", "known_error": "In our tests on over 100 crystals, our DFT code's and VASP's mean charges of an element differed by 0.01 e in the median, and by about 0.3 e at most, in perchlorates, where our DFT code's match a calculation with all the electrons."}, "notes": ["A Bader charge is not an oxidation state: in a salt it's usually smaller, and in an alloy it also counts how the atoms share the space.", "Our own script averages the atoms' charges, and gives any maximum of the density on a bond between two like atoms of a non-metal or metalloid to those atoms.", "Electrons between the atoms, as in an electride, count as an atom's unless the density has a maximum there.", "The values leave out spin–orbit coupling."], "structure": {"cell": {"a": 3.359, "c": 17.311}, "sites": [["Hf", "2a", 0, 0, 0], ["Hf", "4f", "1/3", "2/3", 0.1438], ["C", "4f", "1/3", "2/3", 0.5792], ["S", "2b", 0, 0, 0.25]], "relaxed_in": "r²SCAN", "starting_structure": "a calculated one from the Open Quantum Materials Database"}, "values": {"mean_charges_e": {"Hf": 1.93, "C": -2.19, "S": -1.4}, "mean_basin_volumes_Å3": {"Hf": 11.9, "C": 14.2, "S": 20.6}}, "ground_state": {"method": "r²SCAN", "program": "our DFT code", "energy_above_hull_meV_per_atom": 0, "magnetic_order": "none"}, "run_times": {"this_property": ["Our DFT code, r²SCAN single point with Bader charges (12 atoms, 675 k-points): 25 s on 4 vCPUs (AMD EPYC)."]}}